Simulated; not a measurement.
{"formula": "Mg3Rh4Bi", "space_group": "R-3m", "property": "orbital make-up of the electronic states", "method": {"name": "r²SCAN, with Löwdin's projections of the states", "program": "our DFT code", "known_error": "In our tests on 61 crystals, our DFT code and VASP agreed within 0.05 eV on a centre and 1 point on a share nine times in ten, but another choice of orbitals often changes a share by 10 to 60% of itself, and typically moves a centre by 0.1 eV, or by 0.3 for an early metal's d and 0.7 for a metal's p."}, "notes": ["Our DFT code projects the states on free atoms' orbitals, made orthogonal by Löwdin's method, and our own script averages over energy, so counts and shares are approximate.", "A shell's centre is the mean energy of the middle 80% of its filled states, over all its element's atoms, and its marks are the means around their 10% and 90% points. Its count includes its share of the bonds, so a formally empty shell has one too.", "Energies are from the Fermi level, and states are counted down to −12 eV, or −17 for Bi 6s and Bi 6p. A shell may have gaps between its marks, so its centre is a mean and needn't be a level. Weight in a distant band can pull a mark far out, and the centre too.", "Densities of states are of both spins, and are converged to about 5%, except beside narrow peaks and in dips. Those at the Fermi level are averaged over about 0.1 eV, so beside a steep edge they take in its tail.", "The rest of the states lies in shells that aren't named, such as most elements' outer s, or in no orbital, as between the atoms. Most metals' empty p shells aren't projected on, so their neighbours' counts and shares take in part of that weight.", "These states are calculated without spin–orbit coupling, which would split Bi 6p."], "caution": "The crystal's structure or ground state is in some doubt; see the notes after the results.", "structure": {"cell": {"a": 4.46, "c": 21.844}, "sites": [["Mg", "3a", 0, 0, 0], ["Mg", "6c", 0, 0, 0.2557], ["Rh", "6c", 0, 0, 0.1255], ["Rh", "6c", 0, 0, 0.3761], ["Bi", "3b", 0, 0, 0.5]], "relaxed_in": "r²SCAN", "starting_structure": "a calculated one from the Alexandria database"}, "values": {"filled_shells": {"Rh 4d": {"electrons_per_atom": 8.7, "centre_eV": -2.25, "lower_mark_eV": -4.0, "upper_mark_eV": -1.0}, "Bi 6s": {"electrons_per_atom": 1.6, "centre_eV": -12.3, "lower_mark_eV": -12.8, "upper_mark_eV": -7.4}, "Bi 6p": {"electrons_per_atom": 3.3, "centre_eV": -4.73, "lower_mark_eV": -6.3, "upper_mark_eV": -1.5}}, "states_at_the_fermi_level_per_eV_per_atom": 0.23, "mean_states_per_eV_per_atom_in_ranges_from_the_fermi_level": {"−1.5 to 0 eV": 0.87, "−0.3 to 0 eV": 0.28, "0 to 0.3 eV": 0.18, "0 to 1.5 eV": 0.38}, "shares_at_the_fermi_level_percent": {"Rh 4d": 70, "Bi 6p": 9, "Bi 6s": 2, "the rest": 19}, "states_at_the_fermi_level_per_eV_per_atom_of_its_element": {"Rh 4d": 0.33, "Bi 6s": 0.039, "Bi 6p": 0.16}}, "ground_state": {"method": "r²SCAN", "program": "our DFT code", "energy_above_hull_meV_per_atom": 18, "magnetic_order": "none"}, "notes_on_the_results": {"notes": ["Within 1.5 eV of the Fermi level the density of states, per eV and atom and averaged over about 0.1 eV, is highest (2.25) at the lower end of that range. Within 1.5 eV of the Fermi level it is lowest (0.17) at +0.20 eV.", "The remaining notes are on the crystal's structure and ground state.", "The crystal lies 18 meV per atom above another structure of this formula, one from our own calculations in space group Im-3m."]}, "run_times": {"this_property": ["Our DFT code, r²SCAN single point with density of states (8 atoms, 9×9×9 k-mesh, 17×17×17 k-mesh for the density of states): 19 s on 16 vCPUs (AMD EPYC)."]}}